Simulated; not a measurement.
{"formula": "V5Ru6Ir", "space_group": "Immm", "property": "plasma frequency and Fermi velocity", "method": {"name": "r²SCAN", "program": "The DFT code and BoltzTraP2 26.3.1", "known_error": "In our tests on 28 metals, its plasma frequencies missed the measured ones by 13% in the median and were mostly too high, most of all in the magnets Fe and FeSn, at 1.7 and 2.6 times the measured."}, "notes": ["BoltzTraP2 interpolated the bands from 4163 irreducible k-points. The sums over the Fermi surface are at 300 K, without spin–orbit coupling. The plasma frequency is Drude's, unscreened. All electrons are taken to have one mean free path λ, which isn't calculated. Correlations that make electrons heavier are left out."], "values": {"plasma_frequency_eV": 3.24, "rms_fermi_velocity_1e5_m_per_s": 2.76, "resistivity_times_mean_free_path_1e-16_ohm_m2": 15.2, "lowest_plasma_frequency_eV": 2.57, "highest_plasma_frequency_eV": 3.83, "resistivity_times_mean_free_path_along_best_axis_1e-16_ohm_m2": 11.0, "resistivity_times_mean_free_path_along_worst_axis_1e-16_ohm_m2": 25.5}, "structure": {"cell": {"a": 4.046, "b": 6.618, "c": 12.105}, "sites": [["V", "2a", 0, 0, 0], ["V", "4i", 0, 0, 0.3586], ["V", "4j", 0.5, 0, 0.1867], ["Ru", "4h", 0, 0.2848, 0.5], ["Ru", "8l", 0, 0.227, 0.1686], ["Ir", "2d", 0.5, 0, 0.5]], "relaxed_in": "r²SCAN", "starting_structure": "a calculated one from the Alexandria database"}, "ground_state": {"method": "r²SCAN", "program": "dft", "energy_above_hull_meV_per_atom": 60, "magnetic_order": "none"}, "notes_on_the_results": {"notes": ["The plasma frequency is 3.83 eV along a, 3.21 along b and 2.57 along c, with a root mean square of 3.24. On their own k-mesh, these sums have 0.71 states per eV and atom at the Fermi level.", "The resistivity times λ is 11.0 × 10⁻¹⁶ Ω m² along a, 15.0 along b and 25.5 along c, with a harmonic mean of 15.2."]}, "run_times": {"this_property": ["r²SCAN single point with band energies, 14 runs (12 atoms, 300 k-points): from 11 s (bands at 320 k-points) to 66 s (bands at 757 k-points) on 16 vCPUs, summing to 7.0 min.", "BoltzTraP2, band interpolation and Boltzmann transport, 4 runs (12 atoms, 10 bands): from 4 s (93 irreducible k-points) to 15 s (1,513 irreducible k-points) on 4 vCPUs (AMD EPYC), summing to 31 s.", "BoltzTraP2, band interpolation and Boltzmann transport (12 atoms, 10 bands, 4,163 irreducible k-points): 66 s on 32 vCPUs (AMD EPYC).", "Together these used 2.5 vCPU-hours."]}}